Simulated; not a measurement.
{"formula": "Na2CaF4", "space_group": "I4_1/amd", "property": "orbital make-up of the electronic states", "method": {"name": "r²SCAN, with Löwdin's projections of the states", "program": "our DFT code", "known_error": "In our tests on 61 crystals, our DFT code and VASP agreed within 0.05 eV on a centre and 1 point on a share nine times in ten, but another choice of orbitals often changes a share by 10 to 60% of itself, and typically moves a centre by 0.1 eV, or by 0.3 for an early metal's d and 0.7 for a metal's p."}, "notes": ["Our DFT code projects the states on free atoms' orbitals, made orthogonal by Löwdin's method, and our own script averages over energy, so counts and shares are approximate.", "A shell's centre is the mean energy of the middle 80% of its filled states, over all its element's atoms, and its marks are the means around their 10% and 90% points. Its count includes its share of the bonds, so a formally empty shell has one too.", "What a shell has below the lowest energy that is counted, as in the 2s bands of N, O and F, is left out, so its count can be short.", "Energies are from the valence-band top, and states are counted down to −12 eV. A shell may have gaps between its marks, so its centre is a mean and needn't be a level. Weight in a distant band can pull a mark far out, and the centre too.", "The shares of the highest filled and the lowest empty state are means over any states that are degenerate with them. Those within 0.3 eV can differ, since a flatter band nearby can outweigh that state.", "The empty d shell of Ca is projected on for the shares, and not for the counts.", "The d shell of Ca is wide enough to take in part of the neighbours' states, so its weight in the filled states can be too high.", "The remaining notes are on the crystal's structure and ground state.", "The gap of a halide in r²SCAN is typically 25 to 35% too narrow, by our tests."], "caution": "Some of these results are doubtful; see the notes after them.", "structure": {"origin_choice": 2, "cell": {"a": 7.134, "c": 7.055}, "sites": [["Na", "8c", 0, 0, 0], ["Ca", "4b", 0, 0.25, 0.375], ["F", "16h", 0, 0.0615, 0.6857]], "relaxed_in": "r²SCAN", "starting_structure": "a calculated one from the Alexandria database"}, "values": {"filled_shells": {"F 2p": {"electrons_per_atom": 5.8, "centre_eV": -0.84, "lower_mark_eV": -1.7, "upper_mark_eV": -0.2}}, "shares_within_0.3_eV_of_the_valence_band_top_percent": {"F 2p": 98, "Ca 3d": 1, "the rest": 1}, "shares_within_0.3_eV_of_the_conduction_band_bottom_percent": {"F 2p": 1, "the rest": 98}, "shares_of_the_highest_filled_state_percent": {"F 2p": 99, "the rest": 1}, "shares_of_the_lowest_empty_state_percent": {"the rest": 100}}, "ground_state": {"method": "r²SCAN", "program": "our DFT code", "energy_above_hull_meV_per_atom": 49, "magnetic_order": "none"}, "notes_on_the_results": {"notes": ["The rest of the states lies in shells that aren't named, such as most elements' outer s, or in no orbital, as between the atoms. At the conduction-band bottom it is so large that the named shells are a poor description. Most metals' empty p shells aren't projected on, so their neighbours' counts and shares take in part of that weight."]}, "run_times": {"this_property": ["Our DFT code, r²SCAN single point with density of states, 2 runs (14 atoms, 5×5×5 k-mesh, 11×11×11 k-mesh for the density of states): 11 to 17 s each on 16 vCPUs (Intel Xeon).", "Of these, the runs added for the analysis of the shells (methods run: r²SCAN) used 4.5 vCPU-minutes.", "Of these, the runs added for the analysis of the band edges (methods run: r²SCAN) used 2.9 vCPU-minutes.", "A calculation may also rest on runs that weren't added for it."]}}